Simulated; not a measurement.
{"formula": "Sc5Co2Al4", "space_group": "Pbam", "property": "magnetic ground state among collinear orders", "method": {"name": "r²SCAN", "program": "dft", "known_error": "On metals of V to Ni other than oxides and halides in our tests, it told rightly whether a magnet has a net moment or is an antiferromagnet in 82 of 96, made strong magnets' net moments 14% too large on average, and gave moments to 13 of 22 that have no magnetic order. Its competing phases and elements may have used any of our builds. Put on one zero, their energies agreed within 0.13 meV per atom in nine of ten, but about one magnetic run in fifty ended in another state."}, "notes": ["The moments are spins alone, and a site's is that within a sphere whose radius is about 0.4 of its atom's shortest bond.", "A label such as Sc2 counts that element's sites, in the structure's order.", "r²SCAN puts the magnetic metals Cr, Fe and Co too low in energy beside many of their compounds, so one that has been made can seem unstable, most of all where that element is among its competing phases.", "Plain r²SCAN's moments in the antiferromagnetic metals that we tested were about right where the measured ones are large, but 1 to 2 μB too high where those are about 2 μB or less. Plain r²SCAN also gives moments, small or large, to many metals that have no magnetic order."], "caution": "Some of these results are doubtful; see the notes after them.", "values": {"magnetic_order": "antiferromagnetic", "kind_of_order_is_decided_in_this_method": true, "net_moment_μB_per_formula_unit": 0.0, "site_moments_μB": {"Sc2": [0.13, -0.13], "Co": [0.84, -0.84]}, "list_of_orders": [{"order": "the ground state's order (spins opposed in none of the Co–Co pairs at 3.21 Å, all at 4.10 Å and none at 6.47 Å)", "energy_meV_per_magnetic_atom": -12.0}, {"order": "spins opposed in none of the Co–Co pairs at 3.21 Å, all at 4.10 Å and all at 6.47 Å", "energy_meV_per_magnetic_atom": -11.6}, {"order": "spins opposed in none of the Co–Co pairs at 3.21 Å, half at 4.10 Å and half at 6.47 Å", "energy_meV_per_magnetic_atom": -7.4}, {"order": "spins opposed in none of the Co–Co pairs at 3.21 Å, half at 4.10 Å and all at 6.47 Å", "energy_meV_per_magnetic_atom": -7.0}, {"order": "parallel spins on Co", "energy_meV_per_magnetic_atom": 0}, {"order": "spins opposed in all of the Co–Co pairs at 3.21 Å, all at 4.10 Å and none at 6.47 Å (0.3 μB on Co)", "energy_meV_per_magnetic_atom": 51}]}, "structure": {"cell": {"a": 7.307, "b": 16.67, "c": 3.206}, "sites": [["Sc", "2a", 0, 0, 0], ["Sc", "4g", 0.1221, 0.4165, 0], ["Sc", "4g", 0.2462, 0.2225, 0], ["Co", "4h", 0.0238, 0.3064, 0.5], ["Al", "4h", 0.067, 0.8478, 0.5], ["Al", "4h", 0.2077, 0.5743, 0.5]], "relaxed_in": "r²SCAN", "starting_structure": "a guess, made by putting other elements into another crystal's structure, and relaxing or resizing it with learned potentials"}, "ground_state": {"method": "r²SCAN", "program": "dft", "energy_above_hull_meV_per_atom": 10}, "notes_on_the_results": {"notes": ["By their coarse meshes of k-points, the list's energies can be several meV off.", "Spins are parallel out to 3.21 Å, and opposed in all of the Co–Co pairs at 4.11 Å and in all at 5.21 Å. The spins form alternating (100) layers, 3.7 Å apart.", "This is the lowest state found from 14 collinear starts. The list's distances and energies, per Co, are from rougher runs with fewer k-points, on the structure relaxed from parallel spins. With the two compared states relaxed and with the full k-points, this state lies 13.1 meV per Co below the state whose large Co spins are parallel. The list leaves out further states, from −3.9 up."]}}